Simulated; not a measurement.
{"formula": "Rb4HgF7", "space_group": "C2/m", "property": "refractive index and optical absorption", "method": {"name": "r²SCAN by independent particles, moved to HSE06's gap, without excitons, local fields, phonons or spin–orbit coupling", "program": "dft", "known_error": "We have no test on magnets, and in our tests on 54 other crystals with direct gaps over 1.2 eV, it missed the refractive index measured below the gap by 3% on average."}, "notes": ["The onsets share the error of HSE06's gap. We have no test on such magnets, and in our tests on 44 magnetic insulators of 3d metals HSE06 missed the measured gap by 0.7 eV on average.", "The remaining notes are on the crystal's structure and ground state.", "r²SCAN can choose the wrong magnetic order, or give one to a crystal that really has none."], "caution": "Some of these results are doubtful; see the notes after them.", "structure": {"cell": {"a": 13.716, "b": 4.751, "c": 9.231, "beta": 124.73}, "sites": [["Rb", "4i", 0.2634, 0, 0.6581], ["Rb", "4i", 0.423, 0, 0.2336], ["Hg", "2a", 0, 0, 0], ["F", "2b", 0, 0.5, 0], ["F", "4i", 0.0743, 0, 0.2681], ["F", "4i", 0.1643, 0, 0.0301], ["F", "4i", 0.3586, 0, 0.4614]], "relaxed_in": "r²SCAN", "starting_structure": "a calculated one from the Alexandria database"}, "values": {"refractive_index_at_long_wavelengths": 1.6, "electronic_permittivity": 2.56, "refractive_index_at_589_nm": 1.2, "refractive_index_at_589_nm_by_polarisation": {"nearly perpendicular to the ab plane": 1.26, "nearly perpendicular to the ac plane": 1.09, "at 11° from a": 1.27}, "birefringence_at_long_wavelengths": 0.179, "birefringence_at_589_nm": 0.186, "abbe_number": null, "onset_of_direct_absorption_at_1_per_μm_eV": 1.83, "onset_above_band_gap_eV": 0.07, "onset_of_direct_absorption_at_10_per_μm_eV": 1.93, "direct_absorption_at_589_nm_per_μm": 15, "efficiency_of_an_ideal_solar_cell_0.5_μm_thick_by_direct_absorption_percent": 14.2}, "ground_state": {"method": "r²SCAN", "program": "dft", "energy_above_hull_meV_per_atom": 10, "magnetic_order": "antiferromagnetic", "kind_of_order_is_decided_in_this_method": false}, "notes_on_the_results": {"notes": ["Every transition is moved up by 1.18 eV, which makes the least direct gap 1.76 eV, as in HSE06. That is also its band gap.", "The transition across r²SCAN's least direct gap is forbidden or nearly so: its Kane energy 2|p|²/m is under 0.01 eV. The first transition at that point whose mean Kane energy is 1 eV or more lies 2.88 eV higher.", "The polarisations' onsets lie close together: their spread, from where one reaches 1 per μm to where all do, is 0.03 eV.", "Up to 9 eV, the mean ε₂, smoothed by 0.1 eV, has peaks of 1.9 at 2.0 eV, 0.98 at 3.9 eV, 4.3 at 4.7 eV and 0.53 at 7.6 eV.", "Light of 589 nm lies above the direct gap, so the index there is the real part of a complex one, which we haven't tested and which can change fast with the wavelength. The mean index doesn't rise from 656 nm to 486, where it is 2.10 and 1.49, so it has no Abbe number.", "The mean indices, the absorption, its onsets and the efficiency are from n and k averaged over the three principal polarisations, whose permittivities are the eigenvalues of the complex tensor. The electronic permittivity is the mean of those eigenvalues in the static limit, and so needn't be the mean index squared. At 589 nm the three polarisations have indices of 1.08, 1.24 and 1.29, and coefficients 4πk/λ of 5.0, 7.8 and 33 per μm. The principal polarisations aren't all linear here, so their indices differ from those of linear ones, which give the birefringence. Where the polarisations differ much, a real film or powder can be far from their mean, depending on its grains' size and orientation. Strong transitions at lower photon energies push at least one polarisation's ε₁ near or below zero there. Local fields and those transitions' lifetimes would move and weaken that resonance, so the values at this wavelength are only rough.", "Sunlight (AM1.5G) offers 20.8 mA/cm² above the band gap of 1.76 eV, of which a film 500 nm thick on a mirror, with no reflection at its front, absorbs 10.7. With only the radiative loss of a perfect absorber with that gap, a film's efficiency would be 14.2%. That is as uncertain as the absorption near the edge.", "At photon energies where a polarisation has a negative ε₁ and an ε₂ under 0.05, it reflects light and hardly absorbs it, so its k counts as zero in the absorption, the onsets and the efficiency.", "The shift exceeds the gap that it corrects, so the strength of the absorption near the edge is uncertain. Where that absorption is strong, the index is uncertain too, even at long wavelengths. In a magnet one shift for all transitions is crude, and those within an ion's own shell, which colour many such crystals, are missing. If p, d or f levels of Hg form a band edge, spin–orbit coupling mixes them, which can brighten a weak or forbidden transition, though not one that parity forbids.", "The remaining notes are on the crystal's structure and ground state.", "The magnetic order is undecided, since the lowest states are too close to rank with confidence.", "The gap depends on the order: in r²SCAN and on the same k-points, another state, with a net moment of 1.0 μB per formula unit, has a gap that is 0.14 eV narrower.", "At its size, the gap in r²SCAN is typically 20 to 40% too narrow, by our tests, and can be under half the real one."]}, "run_times": {"this_property": ["HSE06 single point with band energies (24 atoms, 18 k-points, bands at 7 k-points, spin-polarised): 60 s on 16 vCPUs (Intel Xeon).", "r²SCAN single point with independent-particle optics (24 atoms, 96 k-points, 200 bands, k·p interpolation between the k-points, spin-polarised): 2.6 min on 16 vCPUs (Intel Xeon).", "r²SCAN single point with independent-particle optics (24 atoms, 96 k-points, 1 k-point for the optics, 34 empty bands, spin-polarised): 63 s on 16 vCPUs (Intel Xeon).", "Together these used 75 vCPU-minutes."]}}